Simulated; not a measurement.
{"formula": "Y2Ge2O7", "space_group": "Fd-3m", "property": "Seebeck coefficient against doping and temperature", "of": {"carriers": "electrons"}, "method": {"name": "Boltzmann equation at a constant relaxation time, on r²SCAN's bands with spin–orbit coupling", "program": "The DFT code and BoltzTraP2 26.3.1", "known_error": "In our only tests with gaps over 1 eV in r²SCAN, on three oxides and TiCoSb, whose gaps reach 2.2 eV, it fell short of all 14 measured coefficients, typically by a third."}, "notes": ["BoltzTraP2 interpolated the bands from 77 k-points that symmetry leaves distinct, and misses further points near the edges by about 2 meV.", "Each mass is that of one parabolic band with as many electrons and the same conductivity or Seebeck coefficient.", "While one sign of carrier conducts, the coefficient depends on how the relaxation time changes with energy, and not on its length. The second set of values has scattering in proportion to the density of states, which in doped crystals missed measurements by more, nearly always falling short, and sometimes had the wrong sign.", "The highest power factor is sought among the dopings of 10¹⁷ to 10²¹ per cm³ that give the coefficient the carriers' own sign, and leave the Fermi level within 0.5 eV of the gap.", "Doping only moves the Fermi level in the static crystal's bands, which is crude at 10²¹ per cm³. Phonon drag and polarons are left out, and whether the crystal can be so doped or so heated isn't calculated.", "The remaining notes are on the crystal's structure and ground state.", "The gap in r²SCAN is typically 20 to 30% too narrow, by our tests."], "caution": "Some of these results are doubtful; see the notes after them.", "values": {"net_doping_per_cm3": [1e+18, 1e+19, 1e+20, 1e+21], "seebeck_coefficient_microvolt_per_K": {"300 K": [-356, -171, -49, null], "600 K": [-446, -253, -93, null], "900 K": [-500, -304, -130, null]}, "seebeck_coefficient_with_scattering_by_density_of_states_microvolt_per_K": {"300 K": [-307, -130, -28, null], "600 K": [-396, -206, -59, null], "900 K": [-448, -254, -87, null]}, "conductivity_over_relaxation_time_1e18_per_ohm_m_s": {"300 K": [0.08, 0.8, 7.3, null], "600 K": [0.078, 0.77, 7.2, null], "900 K": [0.075, 0.74, 7.0, null]}, "fermi_level_above_the_conduction_band_bottom_eV": {"300 K": [-0.04, 0.04, 0.22, null], "600 K": [-0.14, -0.01, 0.21, null], "900 K": [-0.26, -0.07, 0.19, null]}, "conductivity_mass_in_electron_masses": {"300 K": [0.35, 0.35, 0.38, null], "600 K": [0.36, 0.37, 0.39, null], "900 K": [0.38, 0.38, 0.4, null]}, "seebeck_mass_in_electron_masses": {"300 K": [0.34, 0.34, 0.35, null], "600 K": [0.35, 0.35, 0.36, null], "900 K": [0.35, 0.35, 0.36, null]}, "highest_power_factor_over_relaxation_time_1e10_W_per_m_K2_s": {"300 K": 2.4, "600 K": 6.6, "900 K": 12}, "doping_at_that_power_factor_per_cm3": {"300 K": 2e+19, "600 K": 5e+19, "900 K": 9e+19}, "seebeck_coefficient_at_that_power_factor_microvolt_per_K": {"300 K": -131, "600 K": -136, "900 K": -137}, "gap_of_these_bands_eV": 4.1}, "structure": {"origin_choice": 2, "cell": {"a": 9.915}, "sites": [["Y", "16c", 0, 0, 0], ["Ge", "16d", 0.5, 0.5, 0.5], ["O", "8a", 0.125, 0.125, 0.125], ["O", "48f", 0.4236, 0.125, 0.125]], "relaxed_in": "r²SCAN", "starting_structure": "a calculated one from the Materials Project"}, "ground_state": {"method": "r²SCAN", "program": "dft", "energy_above_hull_meV_per_atom": 0, "magnetic_order": "none"}, "notes_on_the_results": {"notes": ["The bands have a gap of 4.10 eV, against a gap of 4.10 eV without spin–orbit coupling.", "Within 0.3 eV of their bottom, the conduction bands have minima at Γ (one valley).", "A null Seebeck coefficient at one doping is where the Fermi level would lie over 0.5 eV beyond the gap, which wasn't calculated."]}, "run_times": {"this_property": ["r²SCAN+SOC single point with band energies, 2 runs (22 atoms, 4×4×4 k-mesh): 21 s (bands at 16 k-points) and 43 s (bands at 10 k-points) on 4 vCPUs (Intel Xeon).", "r²SCAN+SOC single point with band energies (22 atoms, 4×4×4 k-mesh, bands at 91 k-points): 66 s on 16 vCPUs (AMD EPYC).", "BoltzTraP2, band interpolation and Boltzmann transport (22 atoms, 14 bands, 77 irreducible k-points): 6 s on 4 vCPUs (Intel Xeon).", "BoltzTraP2, band interpolation and search for valleys (22 atoms, 14 bands, 77 irreducible k-points): 2 s on 4 vCPUs (Intel Xeon).", "Together these used 22 vCPU-minutes."]}}